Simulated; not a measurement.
{"formula": "Au5ZnIn", "space_group": "Cmcm", "property": "Bader charges", "method": {"name": "r²SCAN, with Bader's analysis of the density", "program": "our DFT code", "known_error": "In our tests on over 100 crystals, our DFT code's and VASP's mean charges of an element differed by 0.01 e in the median, and by about 0.3 e at most, in perchlorates, where our DFT code's match a calculation with all the electrons."}, "notes": ["A Bader charge is not an oxidation state: in a salt it's usually smaller, and in an alloy it also counts how the atoms share the space.", "Our own script averages the atoms' charges, and gives any maximum of the density on a bond between two like atoms of a non-metal or metalloid to those atoms.", "Electrons between the atoms, as in an electride, count as an atom's unless the density has a maximum there.", "The values leave out spin–orbit coupling."], "structure": {"cell": {"a": 7.346, "b": 6.535, "c": 10.578}, "sites": [["Au", "4c", 0, 0.073, 0.25], ["Au", "16h", 0.1972, 0.3665, 0.106], ["Zn", "4a", 0, 0, 0], ["In", "4c", 0, 0.6564, 0.25]], "relaxed_in": "r²SCAN", "starting_structure": "a calculated one from the Alexandria database"}, "values": {"mean_charges_e": {"Au": -0.31, "Zn": 0.66, "In": 0.9}, "mean_basin_volumes_Å3": {"Au": 19.8, "Zn": 11.5, "In": 16.4}}, "ground_state": {"method": "r²SCAN", "program": "our DFT code", "energy_above_hull_meV_per_atom": 23, "magnetic_order": "none"}, "run_times": {"this_property": ["Our DFT code, r²SCAN single point with Bader charges (14 atoms, 400 k-points): 14 s on 16 vCPUs (AMD EPYC)."]}}